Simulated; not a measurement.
{"formula": "Cs3Ca2PaTe6", "space_group": "C2/m", "property": "Bader charges", "method": {"name": "r²SCAN+rVV10, with Bader's analysis of the density", "program": "our DFT code", "known_error": "In our tests on over 100 crystals, our DFT code's and VASP's mean charges of an element differed by 0.01 e in the median, and by about 0.3 e at most, in perchlorates, where our DFT code's match a calculation with all the electrons."}, "notes": ["A Bader charge is not an oxidation state: in a salt it's usually smaller, and in an alloy it also counts how the atoms share the space.", "Our own script averages the atoms' charges, and gives any maximum of the density on a bond between two like atoms of a non-metal or metalloid to those atoms.", "The values leave out spin–orbit coupling.", "The remaining notes are on the crystal's structure and ground state.", "Few compounds of Pa have been made, so a missing competing phase is likelier than usual.", "The gap in r²SCAN+rVV10 is typically 20 to 30% too narrow, by our tests.", "With spin–orbit coupling a gap in r²SCAN+rVV10 is usually too narrow, so it needn't be nearer the real one than the gap without."], "values": {"mean_charges_e": {"Cs": 0.76, "Ca": 1.48, "Pa": 1.97, "Te": -1.2}, "mean_basin_volumes_Å3": {"Cs": 40.4, "Ca": 15.2, "Pa": 22.3, "Te": 50.9}}, "structure": {"cell": {"a": 7.929, "b": 13.712, "c": 9.206, "beta": 106.54}, "sites": [["Cs", "2a", 0, 0, 0], ["Cs", "4g", 0, 0.3256, 0], ["Ca", "4h", 0, 0.1656, 0.5], ["Pa", "2d", 0, 0.5, 0.5], ["Te", "4i", 0.2499, 0, 0.6952], ["Te", "8j", 0.2217, 0.3417, 0.691]], "relaxed_in": "r²SCAN+rVV10", "starting_structure": "a calculated one from the Alexandria database"}, "ground_state": {"method": "r²SCAN+rVV10", "program": "our DFT code", "energy_above_hull_meV_per_atom": 0, "magnetic_order": "none"}, "run_times": {"this_property": ["Our DFT code, r²SCAN+rVV10 single point with Bader charges (12 atoms, 100 k-points): 30 s on 16 vCPUs (Intel Xeon)."]}}